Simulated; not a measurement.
{"formula": "BaZrGe2O7", "space_group": "C2", "property": "large polarons", "method": {"name": "r²SCAN, by Fröhlich's model and Feynman's solution of it, from the band masses, the Born charges and the vibrations at Γ", "program": "dft", "known_error": "In our tests on six simple semiconductors and halides, the electrons' coupling lay within 20% of the value that follows from measurements in five (listed by Devreese, arXiv:cond-mat/0004497) and was half of it in CuCl (whose measured phonon we took from memory), and holes, edges of d or f bands and compounds of Pb, Bi or Po weren't tested."}, "notes": ["Masses are in electron masses, at the polar phonons' energy from each band edge, and α is the Fröhlich coupling. The model leaves out short-range forces, which can trap a carrier whatever its α.", "Here k is in the reciprocal vectors of the cell that is given.", "The remaining notes are on the crystal's structure and ground state.", "The gap in r²SCAN is typically 20 to 30% too narrow, by our tests."], "caution": "Some of these results are doubtful; see the notes after them.", "values": {"electron_frohlich_coupling": 2.48, "electron_polaron_binding_meV": 144, "electron_polaron_mass_m_e": 0.83, "hole_frohlich_coupling": null, "hole_polaron_binding_meV": null, "hole_polaron_mass_m_e": null, "mean_longitudinal_polar_phonon_meV": 56}, "structure": {"cell": {"a": 7.39, "b": 8.972, "c": 4.878, "beta": 98.95}, "sites": [["Ba", "2a", 0, 0, 0], ["Zr", "2a", 0, 0.587, 0], ["Ge", "4c", 0.2139, 0.2656, 0.433], ["O", "2b", 0, 0.1872, 0.5], ["O", "4c", 0.1349, 0.7664, 0.2594], ["O", "4c", 0.1669, 0.4296, 0.2391], ["O", "4c", 0.2057, 0.628, 0.7733]], "relaxed_in": "r²SCAN", "starting_structure": "a calculated one from the Alexandria database"}, "ground_state": {"method": "r²SCAN", "program": "dft", "energy_above_hull_meV_per_atom": 49, "magnetic_order": "none"}, "notes_on_the_results": {"notes": ["ε∞ is 3.54 and ε₀ is 13.7, and 1/ε∞ − 1/ε₀, as a mean over directions, is 0.208. The longitudinal polar modes that screen most lie between 27 and 107 meV. One mean stands for them only roughly.", "Electrons, at Γ: the conductivity mass is 0.50, and α uses ⟨√m⟩² = 0.51. Summed over the polar modes, α is 2.48, and with a mean phonon of 56 meV the length √(ħ/2mω) is 11.6 Å. The polaron is bound by 144 meV, and its mass is 0.83.", "Holes, at the zone-boundary point k = (0, 1, 0.5): the conductivity mass is 2.1, and α uses ⟨√m⟩² = 2.6. Summed over the polar modes, α is 5.81, and with a mean phonon of 54 meV the length √(ħ/2mω) is 5.3 Å. The polaron is bound by 350 meV, and its mass is 39. With the band's anisotropy, the coupling is taken to add to the polaron's mass as α = 7.34 would in a round band. By direction and band, the masses run from about 1.1 to 11 or more, so one mass stands for them only roughly. The polaron's binding and mass are unsure, since so strongly coupled a carrier may well trap itself and hop, which a large polaron's model doesn't describe. None of these numbers for the holes counts as a value, since in r²SCAN another valley at Γ, or a flat stretch of the band, lies within 0.05 eV of their edge, and the model leaves that out."]}, "run_times": {"this_property": ["r²SCAN DFPT Γ-point phonons, permittivity and Born charges with their ground state (11 atoms, 64 k-points, further k-points of its own for the field's response): 62 s on 16 vCPUs (Intel Xeon).", "r²SCAN single point with band energies, 5 runs (11 atoms, 64 k-points): from 15 s (bands at 5 k-points) to 45 s (bands at 105 k-points) on 4 vCPUs (Intel Xeon), summing to 2.2 min.", "Together these used 26 vCPU-minutes."]}}